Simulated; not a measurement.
{"formula": "GaN", "space_group": "P6_3mc", "property": "surface energy and band edges", "of": {"face": "(1 0 -1 0)", "termination": "GaN, with GaN at 0.92 Å beneath it as cut"}, "method": {"name": "r²SCAN on a slab, with HSE06 for the band edges that are marked so", "program": "dft", "known_error": "In our tests on ten faces, ionisation energies were on average 0.4 eV off in HSE06 and 0.8 in r²SCAN, and up to 1.1 and 1.7 too low (MgO), and seven faces' affinities 0.3 and 0.4 eV off on average, and up to 0.9 and 1.2; the surface energy is untested."}, "notes": ["The band edges are the crystal's own, and leave out the face's states in the gap.", "The cut breaks 12.1 Ga–N (1.95 Å) bonds per nm², for the two new faces together.", "The slab is bare and stoichiometric. A learned potential (PET-OMat) chose its cut and starting positions, from which r²SCAN relaxed it, with its middle held. A reconstruction may have been missed.", "The remaining notes are on the crystal's structure and ground state.", "The gap in r²SCAN is typically 20 to 30% too narrow, by our tests."], "values": {"surface_energy_J_per_m2": 1.87, "ionisation_energy_eV": 5.97, "electron_affinity_eV": 3.62, "ionisation_energy_hse06_eV": 6.38, "electron_affinity_hse06_eV": 3.19, "gap_at_face_eV": 2.18, "empty_surface_states_below_conduction_bottom_eV": 0.17, "tensile_surface_stress_averaged_over_directions_N_per_m": -1.5, "outer_atoms_move_out_from_slab_middle_A": {"Ga": -0.27, "N": -0.03}}, "measured": ["The measured electron affinity is 3.3 eV, on the clean (0001) face, by ultraviolet photoemission (Wu and Kahn, Applied Surface Science, 2000).", "The measured electron affinity is 4.06 eV, on the (10-10) face, by scanning tunnelling spectroscopy (quoted by Auzelle et al., arXiv:1908.03376, 2019).", "A measured value depends on the face, and on how clean and flat the surface was.", "Measured: electron affinity 4.06 eV ((10-10) face, scanning tunnelling spectroscopy in vacuum).", "Measured on GaN (P63mc): ionisation energy 7.5 eV (p-type; sum of electron affinity and band gap)."], "structure": {"cell": {"a": 3.183, "c": 5.183}, "sites": [["Ga", "2b", "1/3", "2/3", 0], ["N", "2b", "1/3", "2/3", 0.3769]], "relaxed_in": "r²SCAN", "starting_structure": "a calculated one from the Materials Project", "slab": {"atoms": 32, "thickness_A": 22.1, "surface_cell": {"a": 3.18, "b": 5.18, "gamma": 90.0}}}, "ground_state": {"method": "r²SCAN", "program": "dft", "energy_above_hull_meV_per_atom": 0, "magnetic_order": "none"}, "run_times": {"this_property": ["The learned potential PET-OMat, first guess at the structure, which DFT may not use (4 atoms): 8 s on 4 vCPUs (Intel Xeon).", "The learned potential PET-OMat, screening and relaxations of candidate slabs, 3 runs (at most 128 atoms): from 27 s (1 face) to 2.5 min (12 faces) on 16 vCPUs, summing to 3.7 min.", "r²SCAN relaxation in a fixed cell, 6 runs (cell with vacuum): from 18 s (24 atoms, 24 k-points, 3 steps) to 1.9 min (60 atoms, 8 k-points, 4 steps) on 16 vCPUs (AMD EPYC), summing to 4.6 min.", "r²SCAN single point, 10 runs: from 3 s (4 atoms, 252 k-points) to 2.0 min (44 atoms, 16 k-points, cell with vacuum) on 4 vCPUs (AMD EPYC), summing to 5.2 min.", "r²SCAN single point, 2 runs (12 k-points, cell with vacuum): 26 s (40 atoms) and 45 s (60 atoms) on 16 vCPUs.", "r²SCAN single point with band energies, 3 runs (cell with vacuum): from 49 s (32 atoms, 28 k-points, bands at 37 k-points) to 4.1 min (60 atoms, 12 k-points, bands at 22 k-points) on 16 vCPUs, summing to 5.9 min.", "r²SCAN single point with band energies, 2 runs (4 atoms, bands at 1 k-point): 2 s (196 k-points) and 4 s (245 k-points) on 4 vCPUs (AMD EPYC).", "HSE06 single point, 4 runs: from 5 s (4 atoms, 245 k-points) to 3.5 min (40 atoms, 6 k-points, cell with vacuum) on 16 vCPUs, summing to 5.8 min.", "Together these used 6.0 vCPU-hours.", "These runs were for 3 cuts of its faces together."]}}